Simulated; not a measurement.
{"formula": "La2Pd4Sb3P", "space_group": "P-4m2", "property": "Mössbauer parameters", "of": {"nucleus": "121Sb"}, "method": {"name": "r²SCAN", "program": "dft", "known_error": "In our tests its isomer shifts missed 16 measured ones by 0.5 mm/s on average, and its quadrupole couplings missed 83 measured ones of various elements, three of them Sb's, by 10% in the median."}, "notes": ["The parameters are for atoms at rest. Velocities are for the γ ray of 37.13 keV. The coupling is eQVzz, for the ground level's tabulated quadrupole moment Q of −543 mb (Stone, IAEA, INDC(NDS)-0833, 2021). A site's number counts its element's sites in the structure's order.", "The isomer shift is against InSb, from the density at the nucleus by a straight line that is fitted to the measured shifts of 16 sites. In our tests that line put InSb itself at +0.47 mm/s, and not at zero. How well it ranks similar crystals hasn't been tested.", "Spin–orbit coupling is left out, which can move the gradients at and beside Sb. In our tests it moved some heavy elements' by next to nothing, and Bi's in Bi₂Se₃ by over half."], "structure": {"cell": {"a": 4.622, "c": 10.219}, "sites": [["La", "2g", 0, 0.5, 0.2573], ["Pd", "1a", 0, 0, 0], ["Pd", "1b", 0.5, 0.5, 0], ["Pd", "2g", 0, 0.5, 0.6097], ["Sb", "1c", 0.5, 0.5, 0.5], ["Sb", "2g", 0, 0.5, 0.8668], ["P", "1d", 0, 0, 0.5]], "relaxed_in": "r²SCAN", "starting_structure": "a calculated one from the Alexandria database"}, "values": {"sites": {"Sb1": {"isomer_shift_mm_per_s": 0.25, "quadrupole_coupling_mm_per_s": 7.37, "Vzz_1e21_V_per_m2": -16.8, "asymmetry": 0, "Vzz_axis": "along c"}, "Sb2": {"isomer_shift_mm_per_s": 1.71, "quadrupole_coupling_mm_per_s": -1.25, "Vzz_1e21_V_per_m2": 2.86, "asymmetry": 0.01, "Vzz_axis": "along c (towards a neighbouring Pd)"}}, "mean_isomer_shift_mm_per_s": 1.23}, "ground_state": {"method": "r²SCAN", "program": "dft", "energy_above_hull_meV_per_atom": 46, "magnetic_order": "none"}, "notes_on_the_results": {"notes": ["By Löwdin's projections, Sb1's valence shell holds 1.56 s and 3.41 p electrons, of which the p orbital along the axis of Vzz holds 1.26 electrons, and the two across it 1.07 each on average; Sb2's valence shell holds 1.54 s and 3.62 p electrons, of which the p orbital along the axis of Vzz holds 1.18 electrons, and the two across it 1.22 each on average. These counts move charge from anions to cations, so they compare only between sites with like neighbours, and to about 0.03 electron. In our tests an imbalance of under 0.2 electron followed the gradient poorly. In a few test crystals an s electron was worth about −19 mm/s of shift, and a p electron +1."]}, "run_times": {"this_property": ["r²SCAN single point with electric field gradients, 2 runs (10 atoms): 17 s (968 k-points) and 36 s (1,800 k-points) on 16 vCPUs (AMD EPYC).", "r²SCAN single point (10 atoms, 384 k-points): 47 s on 4 vCPUs (AMD EPYC).", "Together these used 17 vCPU-minutes."]}}